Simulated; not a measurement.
{"formula": "Yb2OS2", "space_group": "P2_1/c", "property": "band gap", "method": {"name": "HSE06, without phonons or spin–orbit coupling", "program": "dft", "known_error": "We have no test on such magnets, and in our tests on 44 magnetic insulators of 3d metals HSE06 missed the measured gap by 0.7 eV on average."}, "notes": ["HSE06 with spin–orbit coupling isn't set up here for magnets.", "Spin–orbit coupling, which is left out, splits a partly filled f shell, and may change this gap markedly.", "The remaining notes are on the crystal's structure and ground state.", "r²SCAN binds trivalent Yb too weakly, by about 0.6 eV for each Yb atom beyond its usual error, and divalent YbCl₂ by 0.4, in our tests against measurement. It also puts Yb's filled 4f levels too high, which narrows the gap of a compound of divalent Yb or closes it.", "r²SCAN can give a metal moments that are too large, or that the real one lacks, and can choose the wrong order."], "caution": "The crystal's structure or ground state is in some doubt; see the notes after the results.", "structure": {"cell": {"a": 8.224, "b": 6.862, "c": 6.682, "beta": 99.2}, "sites": [["Yb", "4e", 0.0701, 0.1431, 0.3169], ["Yb", "4e", 0.3561, 0.5533, 0.2527], ["O", "4e", 0.1164, 0.0887, 0.6476], ["S", "4e", 0.1787, 0.6332, 0.5757], ["S", "4e", 0.4269, 0.2256, 0.4708]], "relaxed_in": "r²SCAN", "starting_structure": "a calculated one from the Materials Project"}, "values": {"band_gap_eV": 1.99, "gap_type": "direct", "valence_top_at": "Γ", "conduction_bottom_at": "Γ", "least_direct_gap_eV": 1.99, "band_gap_with_spin_orbit_eV": null, "sizes_of_the_largest_moments_within_atomic_spheres_μB": {"Yb": 0.98}}, "ground_state": {"method": "r²SCAN", "program": "dft", "energy_above_hull_meV_per_atom": 55, "band_gap_eV": 0.0, "band_gap_with_spin_orbit_eV": 0.0, "magnetic_order": "ferromagnetic", "kind_of_order_is_decided_in_this_method": false}, "notes_on_the_results": {"notes": ["Both edges belong to the minority spin.", "The structure was relaxed as a metal's, since r²SCAN leaves it no gap.", "The remaining notes are on the crystal's structure and ground state.", "The crystal's relaxation moved far from the starting structure.", "The magnetic order is undecided, since the lowest states are too close to rank with confidence.", "With an open 4f shell on Yb, the crystal may really have a gap: in our tests r²SCAN left none in NaYbS₂, to which HSE06 gave 2.2 eV."]}, "run_times": {"this_property": ["HSE06 single point with band energies, 2 runs (20 atoms, 40 k-points, spin-polarised): 56 min (bands at 11 k-points) and 58 min (bands at 5 k-points) on 16 vCPUs (AMD EPYC)."]}}